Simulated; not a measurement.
{"series": "The ions of BH₃₋ₙEtₙ, in the gas", "what_changes": "the number of H ligands that Et replaces, n", "about": "These values are gathered from the members' own records, and the series may have further members that aren't given here. A pair of members is compared in the methods that have both. The methods disagree on it if two put it in opposite orders, each by more than any stated margin, and it's otherwise too close to tell if one is within that margin. Signs are counted likewise. A percentage is null where the mean size is within the margin. Agreement between methods doesn't show that they're right.", "quantities": [{"quantity": "the vertical ionisation energy, in eV", "methods_and_checks": ["Single points in PySCF, in a triple-zeta basis with diffuse functions (quadruple zeta for CCSD(T)), on ωB97X-D3(BJ) structures, with a shared spin–orbit shift and, unless the value is vertical, zero-point energy. A member may never have been made. The check that follows covers only the members that are marked as within it. On 58 measured vertical ionisation energies of main-group molecules (all closed-shell, and mostly halides, hydrides and organics), ωB97M-V is off by a mean of 0.14 eV (1.3%), which passes the limit of 3% that was set beforehand, as do its trends."], "members": [{"member": "BH3", "note": "It's within the check.", "ωB97M-V": 13.18, "PBE0-D3(BJ)": 13.02, "r²SCAN-D4": 12.94, "B2GP-PLYP-D3(BJ)": 13.15, "CCSD(T)": 13.29}, {"member": "BH2Et", "note": "It's within the check.", "ωB97M-V": 11.31, "PBE0-D3(BJ)": 11.08, "r²SCAN-D4": 10.92, "B2GP-PLYP-D3(BJ)": 11.32, "CCSD(T)": 11.47}, {"member": "BHEt2", "note": "It's within the check.", "ωB97M-V": 10.49, "PBE0-D3(BJ)": 10.17, "r²SCAN-D4": 9.91, "B2GP-PLYP-D3(BJ)": 10.47, "CCSD(T)": 10.66}, {"member": "BEt3", "note": "It's within the check.", "ωB97M-V": 10.03, "PBE0-D3(BJ)": 9.7, "r²SCAN-D4": 9.42, "B2GP-PLYP-D3(BJ)": 10.0, "CCSD(T)": 10.19}], "agreement": {"margin": 0.05, "all methods": {"on_each_member's_sign": {"agree": 4, "disagree": 0}, "on_each_pair's_order": {"agree": 6, "disagree": 0}}, "PBE0-D3(BJ) against ωB97M-V": {"on_each_member's_sign": {"agree": 4, "disagree": 0}, "on_each_pair's_order": {"agree": 6, "disagree": 0}, "mean_difference": -0.26, "mean_absolute_difference_as_percent_of_the_mean_size": 2.3, "mean_absolute_difference_in_changes_between_members_as_percent_of_their_mean_size": 5.8}, "r²SCAN-D4 against ωB97M-V": {"on_each_member's_sign": {"agree": 4, "disagree": 0}, "on_each_pair's_order": {"agree": 6, "disagree": 0}, "mean_difference": -0.455, "mean_absolute_difference_as_percent_of_the_mean_size": 4.0, "mean_absolute_difference_in_changes_between_members_as_percent_of_their_mean_size": 12.7}, "B2GP-PLYP-D3(BJ) against ωB97M-V": {"on_each_member's_sign": {"agree": 4, "disagree": 0}, "on_each_pair's_order": {"agree": 6, "disagree": 0}, "mean_difference": -0.0175, "mean_absolute_difference_as_percent_of_the_mean_size": 0.2, "mean_absolute_difference_in_changes_between_members_as_percent_of_their_mean_size": 1.3}, "CCSD(T) against ωB97M-V": {"on_each_member's_sign": {"agree": 4, "disagree": 0}, "on_each_pair's_order": {"agree": 6, "disagree": 0}, "mean_difference": 0.15, "mean_absolute_difference_as_percent_of_the_mean_size": 1.3, "mean_absolute_difference_in_changes_between_members_as_percent_of_their_mean_size": 1.8}}}, {"quantity": "the adiabatic ionisation energy, in eV", "methods_and_checks": ["Single points in PySCF, in a triple-zeta basis with diffuse functions (quadruple zeta for CCSD(T)), on ωB97X-D3(BJ) structures, with a shared spin–orbit shift and, unless the value is vertical, zero-point energy. A member may never have been made. Each ion has the lowest form that any start reached. Other isomers weren't searched for, and may lie lower. The check that follows covers only the members that are marked as within it. On 34 measured adiabatic ionisation energies of main-group molecules (mostly small hydrides, halides and alkyls, and none of Ga, In, Sn or Zn), ωB97M-V is off by a mean of 0.16 eV (1.6%), which passes the limit of 3% that was set beforehand, as do its trends."], "members": [{"member": "BH3", "note": "It's within the check.", "ωB97M-V": 11.87, "PBE0-D3(BJ)": 11.75, "r²SCAN-D4": 11.71, "B2GP-PLYP-D3(BJ)": 11.86, "CCSD(T)": 11.98}, {"member": "BH2Et", "note": "It's within the check.", "ωB97M-V": 10.13, "PBE0-D3(BJ)": 9.94, "r²SCAN-D4": 9.85, "B2GP-PLYP-D3(BJ)": 10.15, "CCSD(T)": 10.21}, {"member": "BHEt2", "note": "It's within the check.", "ωB97M-V": 9.57, "PBE0-D3(BJ)": 9.33, "r²SCAN-D4": 9.16, "B2GP-PLYP-D3(BJ)": 9.54, "CCSD(T)": 9.69}, {"member": "BEt3", "note": "It's within the check.", "ωB97M-V": 9.11, "PBE0-D3(BJ)": 8.9, "r²SCAN-D4": 8.73, "B2GP-PLYP-D3(BJ)": 9.09, "CCSD(T)": 9.23}], "agreement": {"margin": 0.05, "all methods": {"on_each_member's_sign": {"agree": 4, "disagree": 0}, "on_each_pair's_order": {"agree": 6, "disagree": 0}}, "PBE0-D3(BJ) against ωB97M-V": {"on_each_member's_sign": {"agree": 4, "disagree": 0}, "on_each_pair's_order": {"agree": 6, "disagree": 0}, "mean_difference": -0.19, "mean_absolute_difference_as_percent_of_the_mean_size": 1.9, "mean_absolute_difference_in_changes_between_members_as_percent_of_their_mean_size": 4.3}, "r²SCAN-D4 against ωB97M-V": {"on_each_member's_sign": {"agree": 4, "disagree": 0}, "on_each_pair's_order": {"agree": 6, "disagree": 0}, "mean_difference": -0.307, "mean_absolute_difference_as_percent_of_the_mean_size": 3.0, "mean_absolute_difference_in_changes_between_members_as_percent_of_their_mean_size": 9.6}, "B2GP-PLYP-D3(BJ) against ωB97M-V": {"on_each_member's_sign": {"agree": 4, "disagree": 0}, "on_each_pair's_order": {"agree": 6, "disagree": 0}, "mean_difference": -0.01, "mean_absolute_difference_as_percent_of_the_mean_size": 0.2, "mean_absolute_difference_in_changes_between_members_as_percent_of_their_mean_size": 1.8}, "CCSD(T) against ωB97M-V": {"on_each_member's_sign": {"agree": 4, "disagree": 0}, "on_each_pair's_order": {"agree": 6, "disagree": 0}, "mean_difference": 0.108, "mean_absolute_difference_as_percent_of_the_mean_size": 1.1, "mean_absolute_difference_in_changes_between_members_as_percent_of_their_mean_size": 1.5}}}, {"quantity": "the peak of the total cross section for ionisation by electrons, in Å²", "methods_and_checks": ["The binary-encounter-Bethe (BEB) model, on PySCF's Hartree–Fock orbitals with its threshold moved to DFT's ionisation energy, or on G₀W₀'s levels from ωB97X-D3(BJ). Both have core potentials beyond Ne. On 13 measured peak cross sections of main-group molecules (etchants, CO2 and halides of Si, Ga, Ge and Sn), BEB on Hartree–Fock's levels is off by a mean of 1.54 Å² (20.6%), and it misses the limits that were set beforehand (20% in values, 50% in their differences, and 85% of those with the right sign). On those 13, BEB on G₀W₀'s levels is off by 22.7%, and misses the limits too. On 7 more (alcohols, oxides of nitrogen and C2H2), which are too few to judge, the two are off by 12.5% and 20.6%, or 16.1% and 19.5% with a rough value for SiMe4."], "members": [{"member": "BH3", "BEB on Hartree–Fock's levels": 3.24, "BEB on G₀W₀'s levels": 3.23}, {"member": "BH2Et", "BEB on Hartree–Fock's levels": 8.23, "BEB on G₀W₀'s levels": 8.81}, {"member": "BHEt2", "BEB on Hartree–Fock's levels": 13.4, "BEB on G₀W₀'s levels": 14.7}, {"member": "BEt3", "BEB on Hartree–Fock's levels": 18.9, "BEB on G₀W₀'s levels": 20.6}], "agreement": {"BEB on G₀W₀'s levels against BEB on Hartree–Fock's levels": {"on_each_member's_sign": {"agree": 4, "disagree": 0}, "on_each_pair's_order": {"agree": 6, "disagree": 0}, "mean_difference": 0.893, "mean_absolute_difference_as_percent_of_the_mean_size": 8.2, "mean_absolute_difference_in_changes_between_members_as_percent_of_their_mean_size": 11.2}}}, {"quantity": "the mean static electronic polarisability, in Å³", "methods_and_checks": ["ωB97M-V without its VV10 term, in PySCF, with all electrons in x2c-TZVPPall and diffuse functions. The polarisability is the electronic part alone, from the dipole in small static fields. The check that follows covers only the members that are marked as within it. On 16 measured polarisabilities (of hydrides, halides, three metallocenes and OsO4), ωB97M-V is off by a mean of 0.31 Å³ (3.6%), which passes the limit of 6% that was set beforehand, as do its trends."], "members": [{"member": "BH3", "ωB97M-V": 2.6}, {"member": "BH2Et", "ωB97M-V": 6.22}, {"member": "BHEt2", "ωB97M-V": 9.89}, {"member": "BEt3", "ωB97M-V": 13.4}]}]}